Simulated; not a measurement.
{"formula": "Ca6Mg5Ag", "space_group": "Cmmm", "property": "optical response and colour of a metal", "method": {"name": "r²SCAN", "program": "dft", "known_error": "In our tests on 21 metals, its reflectance near 633 nm missed the measured one by 4 percentage points in the median, but by 19 to 28 in copper, TiN and AuAl₂, and in an earlier test by 38 in VN."}, "notes": ["The spectrum is that of independent particles, without local fields or spin–orbit coupling. The free electrons' damping isn't calculated, but taken as 0.1 eV. The transitions between bands are smeared by 0.1 eV, and their lifetimes, which would smooth peaks and dips, are left out.", "A reflectance is a flat surface's at normal incidence, and the colour is that of its mirror reflection in daylight. They and ε are means over polarisations. The film is free-standing and has that mean ε, and the sunlight is AM1.5G. The sphere is far smaller than the wavelength, and a value for a range is a mean over photon energy.", "The lowest plasmon is taken as the first energy at which ε₁ rises through zero with an ε₂ under 2, or under 5 if that zero is sharp. The strongest peak of energy loss can lie far higher. Over 8 eV ε₁ often grazes zero, so the plasmon can be many eV wide, and another zero could have counted. Its energy hasn't been tested against measurement."], "structure": {"cell": {"a": 5.565, "b": 16.736, "c": 7.777}, "sites": [["Ca", "4k", 0, 0, 0.2633], ["Ca", "8n", 0, 0.3409, 0.2566], ["Mg", "2b", 0.5, 0, 0], ["Mg", "4i", 0, 0.1694, 0], ["Mg", "4j", 0, 0.1771, 0.5], ["Ag", "2c", 0.5, 0, 0.5]], "relaxed_in": "r²SCAN", "starting_structure": "a calculated one from the Alexandria database"}, "values": {"unscreened_plasma_energy_of_free_electrons_eV": 4.73, "least_unscreened_plasma_energy_over_polarisations_eV": 4.43, "polarisation_of_plasmon_and_onset": "along c", "lowest_plasmon_eV": 9.67, "interband_onset_eV": null, "reflectance_percent": {"450 nm": 56, "550 nm": 57, "633 nm": 60, "650 nm": 62}, "permittivity_at_633_nm": {"ε1": -6.2, "ε2": 7.6}, "interband_ε2": {"0.5 eV": 27, "0.75 eV": 7.7, "1 eV": 5.5, "1.25 eV": 10, "1.5 eV": 8.0, "2 eV": 7.4, "3 eV": 4.9, "5 eV": 2.0}, "plasmonic_quality_−ε1/ε2_at_633_nm": 0.81, "colour_CIELAB": {"L*": 81, "a*": -1, "b*": 1, "C*": 2}, "sunlight_absorbed_by_an_opaque_piece_percent": 29, "daylight_through_a_10_nm_film_percent": 44, "width_of_hyperbolic_range_eV": 0.0, "absorption_of_a_small_sphere_in_water_um2_per_um3": {"400 to 700 nm": 38, "700 to 1350 nm": 6.9}, "mean_interband_ε2_from_800_to_2500_nm": 9.5}, "ground_state": {"method": "r²SCAN", "program": "dft", "energy_above_hull_meV_per_atom": 45, "magnetic_order": "none"}, "notes_on_the_results": {"notes": ["The free electrons' plasma energy is 4.73 eV (4.5 along a, 4.4 along b and 5.2 along c). The plasmon is given for light polarised along c, where the crystal conducts best. With the transitions between bands, the lowest plasmon lies at 9.67 eV, where that polarisation's ε₁ rises through zero and ε₂, with the free electrons' part, is 0.22.", "Up to 8 eV, the mean ε₂ of the transitions between bands has local peaks of 10 at 1.2 eV and 2.9 at 5.6 eV. For light polarised along c, the ε₂ of the transitions between bands is already over 1 at 0.3 eV, the lowest energy that is looked at, so no onset is given. A clear window, in which it stays under 1 just above the plasmon, is looked for only where the plasmon lies under 5 eV.", "Between 0.5 and 5 eV, a small sphere of it in water absorbs with its most prominent peak at 4.20 eV, where its cross-section for each volume is 158 μm² per μm³ and ε is −2.5 + 2.3i. The sphere's plasmon needs ε₁ near −3.5 and a small ε₂."]}, "run_times": {"this_property": ["r²SCAN single point with independent-particle optics (12 atoms, 162 k-points, 195 bands, k·p interpolation between the k-points): 2.6 min on 4 vCPUs (AMD EPYC)."]}}